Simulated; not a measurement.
{"formula": "RbTl2MoBr6", "space_group": "P2_1/c", "property": "magnetic ground state among collinear orders", "method": {"name": "r²SCAN+U+rVV10 (U = 2.7 eV on Mo)", "program": "dft", "known_error": "On oxides and halides with a U in our tests, it told rightly whether a magnet has a net moment or is an antiferromagnet in 158 of 184, missed measured ordered moments by 0.3 μB on average, and gave an order to 10 of 11 that really have none. Its competing phases and elements may have used any of our builds. Put on one zero, their energies agreed within 0.13 meV per atom in nine of ten, but about one magnetic run in fifty ended in another state."}, "notes": ["The moments are spins alone, and a site's is that within a sphere whose radius is about 0.4 of its atom's shortest bond. That holds only a third to three quarters of a 4d or 5d ion's spin.", "The values with spin–orbit coupling rest on a further run, with no atom moved and the spins started along c. All the others leave it out."], "caution": "Some of these results are doubtful; see the notes after them.", "values": {"magnetic_order": "ferromagnetic", "kind_of_order_is_decided_in_this_method": false, "net_moment_μB_per_formula_unit": 3.0, "magnetisation_T": 0.1, "site_moments_μB": {"Mo": 2.32}, "with_spin_orbit": {"sizes_of_spin_moments_μB": {"Mo": 2.31}, "net_spin_moment_μB_per_formula_unit": 3.0}, "without_it_on_the_same_k_points": {"sizes_of_spin_moments_μB": {"Mo": 2.32}, "net_spin_moment_μB_per_formula_unit": 3.0}, "list_of_orders": [{"order": "parallel spins", "energy_meV_per_magnetic_atom": 0}, {"order": "spins opposed in all of the Mo–Mo pairs at 7.23 Å and none at 7.56 Å", "energy_meV_per_magnetic_atom": 0.4}, {"order": "spins opposed in none of the Mo–Mo pairs at 7.23 Å and half at 7.56 Å", "energy_meV_per_magnetic_atom": 0.5}, {"order": "spins opposed in none of the Mo–Mo pairs at 7.23 Å and all at 7.56 Å", "energy_meV_per_magnetic_atom": 0.7}]}, "structure": {"cell": {"a": 7.231, "b": 8.606, "c": 12.426, "beta": 120.09}, "sites": [["Rb", "2a", 0, 0, 0], ["Tl", "4e", 0.1971, 0.0885, 0.7446], ["Mo", "2d", 0.5, 0, 0.5], ["Br", "4e", 0.156, 0.1504, 0.4618], ["Br", "4e", 0.2824, 0.7608, 0.9174], ["Br", "4e", 0.4219, 0.0734, 0.2761]], "relaxed_in": "r²SCAN+U+rVV10 (U = 2.7 eV on Mo)", "starting_structure": "a calculated one from the Alexandria database"}, "ground_state": {"method": "r²SCAN+U+rVV10", "program": "dft", "energy_above_hull_meV_per_atom": 23}, "notes_on_the_results": {"notes": ["By their coarse meshes of k-points, the list's energies can be several meV off.", "The magnetic order is undecided, since the lowest states are too close to rank with confidence. One of them has opposed spins and no net moment, and the values are for another. The spins lie 7.2 Å or more apart and hardly couple, so they would be paramagnetic at all but the lowest temperatures.", "This is the lowest state found from seven collinear starts. The list's distances and energies, per Mo, are from rougher runs with fewer k-points, on the structure relaxed from parallel spins. With the full k-points, and relaxed only where that promised a gain, the best other state lies 0.4 meV per Mo higher. The gap depends on the order: in r²SCAN+U+rVV10 and on the same k-points, another state, with opposed spins and no net moment, has a gap that is 0.15 eV wider. In the rougher runs, an opposed order at +0.5 meV per Mo has a gap in r²SCAN+U+rVV10 that is 0.20 eV wider than parallel spins'. The list leaves out further states, from +0.9 up.", "The gap in r²SCAN+U+rVV10 may be too narrow, but a U on Mo or W can also open a gap in a crystal that is really a metal."]}}